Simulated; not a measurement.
{"formula": "Bi", "space_group": "C2/m", "property": "dilute substitutional solute", "of": {"solute": "Cu"}, "method": {"name": "r²SCAN+rVV10 supercell, relaxed in a fixed cell and corrected for its strain", "program": "dft", "known_error": "In pure non-magnetic metals, plain r²SCAN missed 22 measured heats of solution by 0.13 eV on average and up to 0.5, 32 changes of volume by 0.6 Å³ and up to 3.8, with transition metals' the worst, and 18 bindings with a vacancy by 0.07 eV and up to 0.2, and all three heats at saturation were 0.3 to 0.7 eV too high."}, "notes": ["One atom of Cu took the place of one of Bi in a supercell of 48 atoms that repeats every 12.6 Å, and the atoms were relaxed in the fixed cell.", "The values leave out spin–orbit coupling."], "caution": "The crystal's structure or ground state is in some doubt; see the notes after the results.", "structure": {"cell": {"a": 6.79, "b": 6.233, "c": 3.318, "beta": 109.23}, "sites": [["Bi", "4i", 0.2411, 0, 0.1223]], "relaxed_in": "r²SCAN+rVV10", "starting_structure": "a calculated one from the Materials Project"}, "values": {"replaces": "Bi", "heat_of_solution_from_its_element_eV": 1.0, "the_same_with_the_replaced_atom_put_in_its_reference_form_eV": 0.94, "heat_of_solution_at_saturation_eV": null, "change_of_volume_Å3_per_solute_atom": -12.4}, "ground_state": {"method": "r²SCAN+rVV10", "program": "dft", "energy_above_hull_meV_per_atom": 66, "magnetic_order": "none"}, "notes_on_the_results": {"notes": ["Its heat of solution is 1.00 eV, counted from fcc Cu (space group Fm-3m). None of the compounds of Cu that were calculated would form first, so the heat at saturation is the same. The higher the heat at saturation, the less dissolves. The host lies 66 meV per atom above the reference form of its element. The replaced atom is counted as joining the host itself, but the solute's chemical potential at saturation is the one beside that form, so where a compound sets it, that heat is lower than it would be beside the host. The heat at saturation isn't settled for this form of the host, and is only for information.", "Relaxing moves the nearest atoms: 6 Bi by 0.36 to 0.53 Å inwards. The Cu ends 0.18 Å off the site, and as nearest neighbours has 6 Bi at 2.75 to 3.04 Å. By the cell's stress and the host's bulk modulus, each atom of Cu would shrink the crystal by 12.4 Å³, or 37% of a mean atom's volume. For the fixed cell's strain, 0.01 eV has been taken off its energy there. One Bi lies 7.6 Å away, about as far as the supercell reaches, yet its bond to one Bi, which is 6.5 Å from the defect, goes from 3.58 to 3.78 Å. So the distortion may be that of the defect and its copies together, and a lone one's may differ. The solute is set against the supercell relaxed without it, which lies 0.05 eV above the undistorted crystal. The Cu has next to no moment.", "No site between the atoms was calculated. The cell was relaxed again after the Cu had been pushed 0.3 Å off its place, so that no symmetry could hold it. That gained no more than 0.02 eV. A lower form may still have been missed. Zero-point motion and the entropy of vibrations are left out.", "The remaining notes are on the crystal's structure and ground state.", "Started from a learned potential's guess instead, DFT relaxes the crystal into another form, with space group Pm-3m and 33.80 Å³ per atom, which is 13 meV per atom lower.", "Another structure of this formula, a measured one (COD 9009658) in space group R-3m, lies 66 meV per atom below the crystal."]}, "run_times": {"this_property": ["Choice of a supercell: 3 s on 16 vCPUs (Intel Xeon).", "r²SCAN+rVV10 single point (2 atoms, 2,160 k-points): 16 s on 16 vCPUs (AMD EPYC).", "r²SCAN+rVV10 single point, 5 runs: from 13 s (2 atoms, 2,160 k-points) to 7.5 min (48 atoms, 90 k-points) on 16 vCPUs (Intel Xeon), summing to 12 min.", "r²SCAN+rVV10 relaxation in a fixed cell, 3 runs (48 atoms, 12 k-points): from 2.2 min to 2.6 min (both of those: 6 steps) on 16 vCPUs (Intel Xeon), summing to 7.3 min.", "Together these used 5.4 vCPU-hours.", "Its runs, timed or not, include those on the perfect crystal, but not any shared ones behind its elements' energies and its competing phases."]}}